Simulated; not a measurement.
{"formula": "Ca3GeO", "space_group": "Pm-3m", "property": "dielectric response", "method": {"name": "r²SCAN perturbation theory, at 0 K", "program": "dft", "known_error": "In our tests against measurements, in r²SCAN, electronic permittivities were typically 5% off (81 crystals)."}, "notes": ["The remaining notes are on the crystal's structure and ground state.", "A measured crystal that otherwise matches it is reported with a distortion to a lower symmetry, which the calculated one lacks."], "caution": "Some of these results are doubtful; see the notes after them.", "structure": {"cell": {"a": 4.704}, "sites": [["Ca", "3c", 0, 0.5, 0.5], ["Ge", "1a", 0, 0, 0], ["O", "1b", 0.5, 0.5, 0.5]], "relaxed_in": "r²SCAN", "starting_structure": "a calculated one from the Materials Project"}, "values": {"static_permittivity": null, "electronic_permittivity": null, "ionic_permittivity": null, "refractive_index": null, "principal_refractive_indices": null, "birefringence": null, "reflectance_below_the_gap": null, "electronic_polarisability_Å3_per_formula_unit": null, "static_permittivity_tensor": null, "electronic_permittivity_tensor": null, "born_charges_e": null, "infrared_active_frequencies_cm-1": null, "permittivity_that_each_adds": null, "other_optical_frequencies_cm-1": null, "highest_polar_longitudinal_frequency_cm-1": null}, "ground_state": {"method": "r²SCAN", "program": "dft", "energy_above_hull_meV_per_atom": 0, "magnetic_order": "none"}, "notes_on_the_results": {"notes": ["The numbers that follow are only as calculated, and are too unsure to count as results. In r²SCAN the least direct gap is only 0.24 eV, which is too small for us to rely on the response to a field.", "Electronic permittivity ε∞, with the ions held: 16.16. Well below the gap and above the vibrations, the mean gives a refractive index of 4.019.", "Born charges in e, as means over directions: Ca +2.39 (principal values +1.77, +2.70 and +2.70), Ge −3.93, O −3.25.", "Static permittivity, with the ions free and the cell held: 37.2. Of the 21.0 that the ions add to the mean permittivity, 17.3 comes from the vibration at 112 cm⁻¹ (kinetic energy 64% Ge and 35% Ca) and 2.82 from that at 347 cm⁻¹ (81% O and 19% Ca). The polar vibrations' mean frequency, weighted by what each adds and taken over inverse squares, is 122 cm⁻¹.", "Optical vibrations at Γ, without the longitudinal shift, in cm⁻¹: 112* (×3), 133 (×3), 267* (×3), 347* (×3). Those marked * are infrared-active. The lowest optical vibration's kinetic energy is 64% Ge and 35% Ca, and the highest one's 81% O and 19% Ca. With the field that a long polar wave brings, the highest frequency in any direction is 381 cm⁻¹.", "The remaining notes are on the crystal's structure and ground state.", "In r²SCAN, a gap as narrow as this crystal's is often half the real one, or less."]}, "run_times": {"this_property": ["r²SCAN DFPT Γ-point phonons, permittivity and Born charges with their ground state (5 atoms, 500 k-points, 1,152-point k-mesh for the field's response in a reduced basis): 69 s on 16 vCPUs (AMD EPYC)."]}}